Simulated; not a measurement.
{"property": "core-level binding energies and their shifts (XPS)", "surface": "hydroxylated α-Al₂O₃(0001), with 15.3 bridging OH per nm²", "species": "SnF4 (tin tetrafluoride), adsorbed whole. Its Sn is bonded to 2 O of the surface. It accepts 5 hydrogen bonds. Within the slab 1 Al–O bond opened.", "structure_from": "r²SCAN+rVV10 in our DFT code relaxed it, after a search with a learned potential. It's the lowest structure found in which the adsorbate stays whole, but the search also met a lower product of a reaction. In that functional it lies at -2.31 eV from the clean slab and the free adsorbate.", "series": ["Core levels after adsorption of compounds of Sn on hydroxylated α-Al₂O₃(0001), with 15.3 bridging OH per nm², changing the ligands", "Core levels after adsorption of the compounds MF4 on hydroxylated α-Al₂O₃(0001), with 15.3 bridging OH per nm², changing the central atom M", "Core levels after adsorption of SnF4 on the metals, nitrides and oxides that meet in selective deposition, changing the surface"], "slab": "The slab was cut from the bulk crystal, with 4 Al–O₃–Al layers, of which the lowest is held. Each outer Al was replaced by three H. Its back is bare and relaxed. Here its cell has 49 Al, 84 O, 21 H, Sn and 4 F in all, on 1.37 nm², which makes 0.73 of the added species per nm².", "definition": "A binding energy is the energy that takes one electron out of that atom's core shell, with the other electrons relaxed and the nuclei held, as in the main line of an X-ray photoelectron spectrum (XPS). It counts from the clean face's vacuum level, with the substrate's own lines held where they are on the clean face, as spectra are aligned in practice. A measured spectrum counts from the sample's Fermi level, and so lies several eV lower, so it's the distances between the lines here, the substrate's included, that compare with one. A shift is this line less the other, so that a positive one is a higher binding energy. Its initial-state part is the change in the depth of the shell's Kohn–Sham level without a hole, and its final-state part is the rest, which is negative where the hole is better screened. Satellites, multiplets and vibrations are left out.", "method": "Plane-wave PAW DFT in VASP 6.6.1, in r²SCAN, HSE06 and PBEsol, all on that one structure, with a cutoff of 450 eV, real-space projectors, Gaussian smearing of 0.05 eV, the Γ point, and the Coulomb kernel cut off across the vacuum. The PAW files are Al_GW, O, H, Sn_d and F. Each energy is the difference of two self-consistent total energies, with and without the hole (ΔSCF). The hole is spherical and has no spin, and the rest of the core is frozen. The runs have no spin. The electron leaves the slab. Our own classical correction turns the thin slab, with a hole in every cell, into a thick solid with one hole. It treats the hole as a charge in a layered dielectric (after Komsa and Pasquarello, Phys. Rev. Lett. 110, 095505, 2013), whose permittivity is the slab's own answer to a field in r²SCAN. With a hole the bands' fillings are held, with few or no empty bands, so VASP's warnings of too few bands and of their order are expected. The energy is minimised until a step gains under 3 meV, or for at most 16 steps (twice, if those still gain over 30), in PBEsol from the ground state's orbitals, and then in each other functional from the last one's. That aims at the state which grows out of the ground state, though where the hole pulls an empty level down, electrons can drift into it. Charges are Bader's, from critic2, and count the hole's own. They're only a rough guide to a shift, since a hole makes its atom's basin swell, and the border between two atoms of one element moves easily. So a species' gain of Bader electrons overstates what the hole draws from the slab, most of all where its atom is bonded to the surface. A bond here is a distance within about 0.4 Å of the sum of two covalent radii.", "scale": "The calculation gives only differences, so each functional is made to match one measured line of each element, which no shift depends on: Sn 3d5/2 at 484.9 eV from the Fermi level in white tin (as given by the X-Ray Data Booklet), with HSE06 made to match r²SCAN on SnMe4 gas instead; F 1s at 694.31 eV in HF gas (as given by Beach, 1985); O 1s at 539.9 eV in H2O gas (as given by Ozaki et al., 2016); Al 2p3/2 at 72.7 eV from the Fermi level in aluminium (as given by Preobrajenski et al., 2021), with HSE06 made to match r²SCAN on AlCl3 gas instead. ", "known_errors": "Our lab check was on OH, water and small molecules on oxides, half of them on TiO₂. r²SCAN missed 14 measured shifts between two lines of one element in one sample by 0.30 eV on average, or 11% of their mean size (HSE06 by 0.31 eV and PBEsol by 0.29 eV), and by 1.1 at most, and had the right sign in 14 of the 14 of 0.2 eV or more. It missed 4 distances between lines of unlike elements by 0.34 eV on average, or 0.16% (HSE06 by 0.26 eV and PBEsol by 0.53 eV), and by 0.5 at most. That met our own marks. It had no case like this one, with such a species on this sort of substrate, so these values' errors may be larger. The scale of Sn and Al is set in a metallic crystal, and carries over to other materials less well. On such scales r²SCAN's binding energies of gases were off from measurements by -0.1 to +0.1 eV for Sn, -1.2 to -0.3 eV for Ti, -1.1 to -0.3 eV for Cr, +0.3 to +0.4 eV for Fe and +0.2 to +0.9 eV for Co (at most 0.3%), and no other element was tested. A distance between such a line and another element's has that error too, and shifts between like compounds should be surer. On the molecules by which we chose the PAW files, r²SCAN's shifts differed on average from those of all-electron PySCF, whose whole core relaxes, by 0.03 eV for Sn (1%; 5 molecules; 0.17 eV in the final-state part alone), 0.03 eV for F (3%; 8 molecules; 0.01 eV in the final-state part alone), 0.03 eV for O (2%; 8 molecules; 0.05 eV in the final-state part alone) and 0.15 eV for Al (6%; 6 molecules; 0.09 eV in the final-state part alone). In tests on a few insulators and semiconductors, a line moved by 0.03 eV on average and 0.16 at most with the holes twice as far apart, at the same coverage (21 holes, in PBEsol); by 0.03 eV on average and 0.10 at most with a thicker slab (9 holes, in PBEsol); by 0.01 eV on average and 0.08 at most with a finer k-mesh (15 holes, in PBEsol); by 0.03 eV on average and 0.13 at most with a cutoff of 600 eV and exact projectors (9 holes, in r²SCAN). Between our thin slabs of one compound, the distance of the substrate's own lines from each other varies by up to about 0.4 eV (0.7 in SrTiO₃). No shift of a surface species from a free molecule was checked against measurements, and such a one also has the error of the face's vacuum level. The lines are for this coverage, and include the field of the species in the other cells. In three PBEsol tests outside metals, a quarter of the coverage moved a line by 0.14 to 0.37 eV, or 14 to 27% of the species' change to the vacuum level. A line also depends on its structure: bonds 0.02 Å shorter moved one molecule's Hf 4f by 0.22 eV.", "substrate": {"about": "Its own lines are of a hole on one atom near the clean slab's middle, which is only 4 Å under its outermost atoms, moved by their initial-state shifts to the mean of that element's atoms there.", "binding_energy_eV": {"Al 2p3/2": {"r²SCAN": 77.52, "HSE06": 77.42, "PBEsol": 77.28}, "O 1s": {"r²SCAN": 534.24, "HSE06": 534.16, "PBEsol": 534.34}}, "standard_deviation_of_those_atoms'_levels_in_r²SCAN_eV": {"Al": 0.13, "O": 0.04}, "electronic_permittivity_in_the_slab's_middle_in_r²SCAN": 3.2, "change_of_the_vacuum_level_from_the_clean_face's_in_r²SCAN_eV": 1.99}, "lines": [{"line": "Sn 3d5/2", "atom": "Sn1", "which_is": "Sn in SnF4, bonded to 4 F, and to 2 O of the surface", "atoms_like_it_with_itself": 1, "bond_lengths_ang": {"F": [1.91, 1.95, 1.98, 1.98], "surface O": [2.15, 2.17]}, "height_over_the_clean_face's_outermost_heavy_atom_ang": 2.1, "binding_energy_eV": {"r²SCAN": 491.21, "HSE06": 491.36, "PBEsol": 490.95}, "shifts": [{"from": "free SnF4's Sn bonded to 4 F", "eV": {"r²SCAN": -4.91, "HSE06": -4.95, "PBEsol": -4.93}, "initial-state_part_in_r²SCAN_eV": -3.41, "final-state_part_in_r²SCAN_eV": -1.5}], "in_r²SCAN": {"bader_charge_without_and_with_the_hole_e": [2.7, 3.07], "species'_gain_of_bader_electrons_with_the_hole": 0.3, "correction_for_the_hole's_images_already_included_eV": 2.44}}, {"line": "F 1s", "atom": "F2", "which_is": "F in SnF4, bonded to Sn", "atoms_like_it_with_itself": 2, "bond_lengths_ang": {"Sn": [1.91]}, "height_over_the_clean_face's_outermost_heavy_atom_ang": 3.6, "binding_energy_eV": {"r²SCAN": 688.18, "HSE06": 688.1, "PBEsol": 688.19}, "shifts": [{"from": "free SnF4's F bonded to Sn", "eV": {"r²SCAN": -4.73, "HSE06": -4.8, "PBEsol": -4.71}, "initial-state_part_in_r²SCAN_eV": -3.83, "final-state_part_in_r²SCAN_eV": -0.9}], "in_r²SCAN": {"bader_charge_without_and_with_the_hole_e": [-0.71, 0.04], "species'_gain_of_bader_electrons_with_the_hole": 0.17, "range_of_the_like_atoms'_initial-state_shifts_from_this_one_eV": [0.0, 0.11], "correction_for_the_hole's_images_already_included_eV": 2.64}}, {"line": "F 1s", "atom": "F3", "which_is": "F in SnF4, bonded to Sn", "atoms_like_it_with_itself": 2, "bond_lengths_ang": {"Sn": [1.98]}, "hydrogen_bonds": ["accepted from O, 2.13 Å from the H", "accepted from O, 1.63 Å from the H"], "height_over_the_clean_face's_outermost_heavy_atom_ang": 2.2, "binding_energy_eV": {"r²SCAN": 688.42, "HSE06": 688.3, "PBEsol": 688.42}, "shifts": [{"from": "free SnF4's F bonded to Sn", "eV": {"r²SCAN": -4.49, "HSE06": -4.6, "PBEsol": -4.49}, "initial-state_part_in_r²SCAN_eV": -3.33, "final-state_part_in_r²SCAN_eV": -1.16}], "in_r²SCAN": {"bader_charge_without_and_with_the_hole_e": [-0.75, 0.0], "species'_gain_of_bader_electrons_with_the_hole": 0.19, "range_of_the_like_atoms'_initial-state_shifts_from_this_one_eV": [0.0, 0.15], "correction_for_the_hole's_images_already_included_eV": 2.46}}, {"line": "O 1s", "atom": "O4", "which_is": "surface O bonded to H and Al, and to Sn of the species", "atoms_like_it_with_itself": 1, "bond_lengths_ang": {"H": [0.97], "Al": [1.92], "species Sn": [2.15]}, "hydrogen_bonds": ["donated to O, 2.27 Å from the H"], "height_over_the_clean_face's_outermost_heavy_atom_ang": 0.7, "binding_energy_eV": {"r²SCAN": 535.93, "HSE06": 535.87, "PBEsol": 535.88}, "shifts": [{"from": "the substrate's own line", "eV": {"r²SCAN": 1.69, "HSE06": 1.71, "PBEsol": 1.54}, "initial-state_part_in_r²SCAN_eV": 1.24, "final-state_part_in_r²SCAN_eV": 0.45}], "in_r²SCAN": {"bader_charge_without_and_with_the_hole_e": [-1.39, -0.86], "correction_for_the_hole's_images_already_included_eV": 2.29}}, {"line": "Al 2p3/2", "atom": "Al5", "which_is": "surface Al bonded to 5 O", "atoms_like_it_with_itself": 1, "bond_lengths_ang": {"O": [1.78, 1.83, 1.84, 1.86, 1.91]}, "height_over_the_clean_face's_outermost_heavy_atom_ang": -1.4, "binding_energy_eV": {"r²SCAN": 77.97, "HSE06": 77.89, "PBEsol": 77.74}, "shifts": [{"from": "the substrate's own line", "eV": {"r²SCAN": 0.45, "HSE06": 0.47, "PBEsol": 0.46}, "initial-state_part_in_r²SCAN_eV": 0.24, "final-state_part_in_r²SCAN_eV": 0.21}], "in_r²SCAN": {"bader_charge_without_and_with_the_hole_e": [2.5, 2.96], "correction_for_the_hole's_images_already_included_eV": 2.09}}, {"line": "O 1s", "atom": "O6", "which_is": "surface O bonded to H and 2 Al, and to Sn of the species", "atoms_like_it_with_itself": 1, "bond_lengths_ang": {"H": [0.99], "Al": [1.87, 2.05], "species Sn": [2.17]}, "hydrogen_bonds": ["donated to O, 2.07 Å from the H", "donated to O, 1.92 Å from the H"], "height_over_the_clean_face's_outermost_heavy_atom_ang": 0.0, "binding_energy_eV": {"r²SCAN": 536.17, "HSE06": 536.12, "PBEsol": 536.12}, "shifts": [{"from": "the substrate's own line", "eV": {"r²SCAN": 1.93, "HSE06": 1.96, "PBEsol": 1.78}, "initial-state_part_in_r²SCAN_eV": 1.51, "final-state_part_in_r²SCAN_eV": 0.42}], "in_r²SCAN": {"bader_charge_without_and_with_the_hole_e": [-1.47, -0.92], "correction_for_the_hole's_images_already_included_eV": 2.23}}], "agreement_of_the_functionals": {"shifts_whose_sign_they_agree_on": 6, "shifts_whose_sign_they_disagree_on": 0, "their_mean_span": "0.10 eV, or 3% of the shifts' mean size"}, "clean_face's_top_atoms'_binding_energies_in_r²SCAN_eV": ["O bonded to H and 2 Al, 0.0 Å deep: 535.89", "Al bonded to 6 O, 0.9 Å deep: 77.47", "Al bonded to 6 O, 1.2 Å deep: 77.80", "O bonded to 4 Al, 2.2 Å deep: 534.48"], "structure": {"about": "In Å, with z along the outward normal. The atoms with lines are numbered, and the rest of the species and the slab's nearest atoms follow.", "cell_ang": [[12.576, 0.0, 0.0], [-6.288, 10.891, 0.0], [0.0, 0.0, 21.0]], "atoms": ["Sn1 0.00 0.00 0.00", "F2 -0.36 -1.13 1.50", "F3 1.91 -0.49 0.11", "O4 -0.46 -1.56 -1.41", "Al5 -0.43 -3.64 -3.49", "O6 0.15 0.67 -2.06", "F -1.83 0.75 0.15", "F 0.59 1.82 0.38", "H -0.32 -2.45 -1.06", "H 0.84 1.36 -2.13", "H -2.44 0.41 -1.24", "H 2.20 -1.28 -1.29", "O -0.03 -5.19 -4.28", "O 0.69 -2.39 -4.22", "O -2.01 -3.07 -4.24", "O -1.54 -4.19 -2.12", "Al 0.49 -0.94 -2.96", "O 0.91 -4.00 -2.17", "Al -1.39 1.14 -3.33", "H 3.01 0.77 -1.22", "H -1.47 2.39 -1.19", "H 1.22 3.22 -1.18", "H -1.16 -4.85 -1.54", "O -2.53 0.17 -2.18", "H -2.88 -1.81 -2.01", "H 1.66 -3.38 -2.14", "O 2.04 -1.46 -2.24", "O -1.60 2.60 -2.12", "O -0.93 -0.49 -4.17", "Al 1.36 -5.59 -2.99", "O 1.56 0.00 -4.25", "O -0.18 2.26 -4.23"]}, "run_times": ["the ground state of a slab in VASP, in PBEsol and then r²SCAN and then HSE06, with its answer to a field (159 atoms): 1,793 s on 16 vCPUs (AMD EPYC).", "a core hole of a slab in VASP, in PBEsol and then r²SCAN and then HSE06, 6 runs (159 atoms): 915 to 1,462 s each on 16 vCPUs (AMD EPYC, Intel Xeon)."]}